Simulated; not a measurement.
{"formula": "Eu3S4", "space_group": "I-43d", "property": "relaxed structure and ground state", "method": {"name": "AM05", "program": "VASP 6.6.1", "in_general": "The crystal is relaxed with density functional theory in VASP, a plane-wave PAW code, using AM05, a GGA functional, with spin. DFT starts from a learned potential's guess (PET-MAD or PET-OMat) where that lies near the starting structure, and from the starting structure too where the guess goes far. A few collinear magnetic orders are tried wherever a moment survives, and the relaxation keeps the starting symmetry unless such an order lowers it. All this is at 0 K, for perfectly ordered crystals, without zero-point energy, spin–orbit coupling, a Hubbard U or long-range dispersion forces. VASP gives the energies, forces and stresses, and our own optimiser moves the atoms and the cell, with the stress corrected for the finite cutoff.", "caveats": ["The ground state's runs didn't search the filling of the open d or f shell, so a state of lower energy, perhaps with a gap, may have been missed."]}, "notes": ["Eu's 4f electrons are in the valence. Functionals often place such levels poorly, and we haven't tested AM05 on them."], "values": {"volume_Å3_per_atom": 21.3, "density_g_per_cm3": 6.51, "band_gap_eV": 0.0, "magnetic_order": "ferromagnetic", "net_spin_moment_μB_per_formula_unit": 19.0, "largest_atomic_spin_moment_μB": 6.41}, "structure": {"cell": {"a": 8.417}, "sites": [["Eu", "12a", 0.375, 0, 0.25], ["S", "16c", 0.074, 0.074, 0.074]], "relaxed_in": "AM05", "starting_structure": "a measured one from the Crystallography Open Database", "before_relaxation": {"space_group": "I-43d", "cell": {"a": 8.527}, "sites": [["Eu", "12a", 0.375, 0, 0.25], ["S", "16c", 0.0721, 0.0721, 0.0721]]}}, "measured": ["Measured at an unlisted temperature: a = 8.527 Å (Palazzi and Jaulmes, Materials Research Bulletin 13, 1153, 1978; COD 1525042). The relaxed volume is 3.8% smaller. In the measured cell, the relaxed fractional coordinates put every atom within 0.03 Å of its measured place."], "notes_on_the_results": {"notes": ["Relaxed Eu₃S₄: space group I-43d, 14 atoms in the primitive cell, 21.30 Å³ per atom, 6.51 g/cm³", "Neighbours: Eu has 8 S (4 at 2.83 and 4 at 3.00 Å). S has 6 Eu (3 at 2.83 and 3 at 3.00 Å). The shortest Eu–Eu distance is 3.94 Å.", "Elemental S couldn't be calculated in AM05, so there is no formation energy.", "Magnetism: ferromagnetic, with a net moment of 19.00 μB per formula unit (μ₀M = 1.485 T). The pairs that S bridges at over 140° are Eu–S–Eu at 5.76 Å (163°). The moments within atomic spheres, whose radii are about 0.4 of each atom's shortest bond and so grow with it, are Eu 6.41, S −0.16 μB.", "This is the lowest state found from 13 collinear starts. On the structure relaxed from parallel spins, rougher runs with fewer k-points give the states these energies in meV per Eu, by the share of Eu–Eu pairs that are opposed: parallel, 0; half at 3.94 Å, half at 4.71 Å and half at 5.76 Å, +61; 2/3 at 3.94 Å, none at 4.71 Å and 2/3 at 5.76 Å, +62; half at 3.94 Å, all at 4.71 Å and half at 5.76 Å, +63. With each relaxed and with the full k-points, the best other state lies 60 meV per Eu higher. The list leaves out further states, from +66 up.", "Band gap (AM05): none, so it is a metal. The density of states at the Fermi level, averaged over about 0.1 eV, is 1.45 per eV per atom. Its spin polarisation is 100%, in favour of the majority spin. It is a half-metal: the minority spin has a gap of 2.62 eV, with the Fermi level 0.56 eV above the gap's lower edge."]}, "run_times": {"this_calculation": ["VASP, AM05 single point, 16 runs (14 atoms, spin-polarised): from 48 s (3×3×3 k-mesh, light settings) to 4.6 min (5×5×5 k-mesh, light settings) on 16 vCPUs (AMD EPYC), summing to 39 min.", "VASP, AM05 single point, 3 runs (28 atoms, spin-polarised): from 36 min (54 k-points, light settings) to 8.0 h (64 k-points, light settings) on 32 vCPUs, summing to 14 h.", "The learned potential PET-OMat, finite-difference Hessian to precondition DFT's relaxation, 2 runs: 9 s (14 atoms) and 11 s (28 atoms) on 4 vCPUs.", "VASP, AM05 relaxation (14 atoms, 4×4×4 k-mesh, spin-polarised, 4 steps): 5.1 min on 16 vCPUs (AMD EPYC).", "VASP, AM05 relaxation (28 atoms, 32 k-points, spin-polarised, 3 steps): 71 min on 32 vCPUs (AMD EPYC).", "VASP, AM05 single point with band energies (14 atoms, 6×6×6 k-mesh, bands at 31 k-points, spin-polarised): 7.2 min on 16 vCPUs (AMD EPYC).", "Together these used 504 vCPU-hours."]}}